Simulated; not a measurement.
{"formula": "GdErCl6", "space_group": "C2", "property": "effective masses", "method": {"name": "r²SCAN+rVV10 without spin–orbit coupling or phonons, as the bare bands' conductivity masses, averaged over each edge's carriers at 300 K", "program": "Our DFT code and BoltzTraP2 26.3.1"}, "notes": ["The layers lie in the ab plane.", "A carrier's mass is the harmonic mean over directions.", "The distance to the next band is the least at one k-point, among the states within 0.1 eV of the edge.", "A density-of-states mass is that of one band with both spins which would hold as many carriers.", "Spin–orbit coupling on its heavy atoms can change the masses markedly.", "Real 4f levels, which are left out, can lie within the gap, and then take the place of a band edge.", "The moments are held in their order, which a real crystal may have lost at 300 K. Another order, even of nearly the same energy, can halve or double a heavy mass.", "Values are capped at 50 mₑ. A heavier mass is only rough, and the interpolation's noise can make it far too light.", "Coordinates of k are in the reciprocal axes of the conventional cell.", "The remaining notes are on the crystal's structure and ground state.", "Er is calculated as trivalent, with its 4f electrons held in the core, so their moment and levels are left out. Its PAW file is pslibrary's, regenerated with an added f projector that was set by agreement with VASP.", "The gap in r²SCAN+rVV10 is usually too narrow, but the 4f levels that are left out, above all Pr's and Tb's, can really lie inside a wide gap, and make the real one narrower still.", "r²SCAN+rVV10 can choose the wrong magnetic order, or give one to a crystal that really has none."], "caution": "Some of these results are doubtful; see the notes after them.", "values": {"electron_mass_mₑ": "over 50", "electron_masses_by_direction_mₑ": {"along b": "over 50", "at 8° from a": "over 50", "at 8° from the normal to the ab plane": "over 50"}, "electron_mass_within_layers_mₑ": "over 50", "electron_density_of_states_mass_mₑ": 31, "effective_density_of_conduction_states_at_300_K_per_cm3": 4.2e+21, "conduction_bottom_at": "zone-boundary point k = (0, 1, 0.5)", "distance_to_the_next_conduction_band_of_its_spin_eV": 0.04, "distance_to_the_conduction_bottom_of_the_other_spin_eV": 0.78, "hole_mass_mₑ": 1.8, "hole_masses_by_direction_mₑ": {"at 3° from the normal to the ab plane": 0.83, "at 3° from a": 4.0, "along b": 4.1}, "hole_mass_within_layers_mₑ": 4.1, "hole_density_of_states_mass_mₑ": 1.5, "effective_density_of_valence_states_at_300_K_per_cm3": 4.6e+19, "valence_top_at": "Γ", "distance_to_the_next_valence_band_of_its_spin_eV": 0.19, "distance_to_the_valence_top_of_the_other_spin_eV": 0.13}, "structure": {"cell": {"a": 6.859, "b": 11.832, "c": 6.32, "beta": 111.08}, "sites": [["Gd", "2a", 0, 0, 0], ["Er", "2a", 0, 0.6673, 0], ["Cl", "4c", 0.2201, 0.8301, 0.2533], ["Cl", "4c", 0.2358, 0.6578, 0.7557], ["Cl", "4c", 0.2456, 0.0136, 0.7538]], "relaxed_in": "r²SCAN+rVV10", "starting_structure": "a calculated one from the Open Quantum Materials Database"}, "ground_state": {"method": "r²SCAN+rVV10", "program": "our DFT code", "energy_above_hull_meV_per_atom": 39, "magnetic_order_without_the_4f_moments_of_Er": "ferromagnetic", "kind_of_order_is_decided_in_this_method": false}, "notes_on_the_results": {"notes": ["Electrons, whose edge lies at the zone-boundary point k = (0, 1, 0.5): 760 mₑ along b, 780 at 8° from a and 1700 at 8° from the normal to the ab plane, with a harmonic mean of 940. Within the layers the mass runs from 760 mₑ along b to 790 along a, with a harmonic mean of 770. Their density-of-states mass, that of one band with both spins which would hold as many carriers as all their valleys do, is 30.5 mₑ. At the edge's own wavevector, the next band of its spin lies 0.07 eV higher. Among the states within 0.1 eV of the edge, that vertical distance falls to about 0.04 eV. The other spin's edge lies about 0.78 eV higher.", "HSE06 puts the conduction bottom at zone-boundary point k = (0, 1, 0), so the electrons' masses may differ from these.", "The conduction bottom is probably gadolinium's empty 4f level, as it chiefly was in 161 of the 162 similar crystals with such heavy electrons whose edges we analysed. The electrons' masses then depend strongly on where that level falls, and in one repeat a second code's was nearly three times as heavy.", "The remaining notes are on the crystal's structure and ground state.", "The magnetic order is undecided, since the lowest states are too close to rank with confidence.", "The gap depends on the order: in r²SCAN+rVV10 and on the same k-points, another state, with opposed spins and no net moment, has a gap that is 0.06 eV wider."], "on_the_method": {"known_error": "We have no test on magnets or on bands as narrow as its electrons', whose masses depend strongly on the functional, and whose real carriers often hop as small polarons."}}, "run_times": {"this_property": ["Our DFT code, r²SCAN+rVV10 single point with band energies, 5 runs (8 atoms, 192 k-points, spin-polarised): from 28 s (bands at 76 k-points) to 1.9 min (bands at 320 k-points) on 16 vCPUs (Intel Xeon), summing to 5.2 min.", "BoltzTraP2, band interpolation and Boltzmann transport (8 atoms, 17 bands, 379 irreducible k-points): 15 s on 4 vCPUs (AMD EPYC).", "Together these used 85 vCPU-minutes."]}}